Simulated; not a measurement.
{"formula": "Y2O2(CN2)", "space_group": "P-3m1", "property": "elastic stiffness", "method": {"name": "r²SCAN, from the stresses under strains of about 1% with the atoms relaxed, at 0 K", "program": "dft", "known_error": "In our tests of r²SCAN on semiconductors and insulators without moments, the bulk modulus was typically 6% from the measured one (167 crystals), and the shear modulus 4%, mostly too high (57)."}, "notes": ["The constants are the independent ones, in Voigt's notation, with x along a and y in the plane of a and b.", "The first three moduli are a polycrystal's, as Hill's means of Reuss's and Voigt's bounds, and they give the sound speeds and the Debye temperature. The hydrostatic bulk modulus is a single crystal's, in the limit of zero pressure. The minimum conductivity is Cahill's estimate of what vibrations alone would carry in the same solid fully disordered, at high temperature, and isn't the crystal's.", "An elastically stable crystal can still have unstable vibrations.", "The remaining notes are on the crystal's structure and ground state.", "The gap in r²SCAN is typically 20 to 30% too narrow, by our tests."], "caution": "Some of these results are doubtful; see the notes after them.", "values": {"bulk_modulus_GPa": 130, "shear_modulus_GPa": 28.1, "young_modulus_GPa": 78.7, "poisson_ratio": 0.4, "elastically_stable": true, "elastic_constants_GPa": {"C11": 192, "C12": 93.3, "C13": 88.7, "C33": 246, "C44": 9.6, "C14": -3.4}, "density_g_per_cm3": 4.26, "hydrostatic_bulk_modulus_GPa": 129, "bulk_modulus_bounds_GPa": [129, 130], "shear_modulus_bounds_GPa": [18.5, 37.7], "universal_anisotropy_index": 5.2, "bulk_over_shear_modulus": 4.61, "young_moduli_along_x_y_z_GPa": [134, 134, 191], "linear_compressibilities_along_x_y_z_per_TPa": [2.89, 2.89, 1.98], "longitudinal_sound_speed_km_per_s": 6.26, "transverse_sound_speed_km_per_s": 2.57, "mean_sound_speed_km_per_s": 2.91, "debye_temperature_K": 360, "minimum_lattice_thermal_conductivity_W_per_m_K": 1.1}, "structure": {"cell": {"a": 3.708, "c": 8.18}, "sites": [["Y", "2d", "1/3", "2/3", 0.3226], ["C", "1a", 0, 0, 0], ["O", "2d", "1/3", "2/3", 0.6033], ["N", "2c", 0, 0, 0.15]], "relaxed_in": "r²SCAN", "starting_structure": "a calculated one from the Materials Project"}, "ground_state": {"method": "r²SCAN", "program": "dft", "energy_above_hull_meV_per_atom": 0, "magnetic_order": "none"}, "notes_on_the_results": {"notes": ["The crystal is so anisotropic that its polycrystal's shear modulus, and what follows from that, is only a rough guide."]}, "run_times": {"this_property": ["r²SCAN relaxation in a fixed cell for the elastic constants, 4 runs (7 atoms, 243 k-points): from 6 s (4 steps) to 11 s (5 steps) on 16 vCPUs, summing to 33 s.", "r²SCAN relaxation in a fixed cell for the elastic constants (7 atoms, 243 k-points, 3 steps): 11 s on 4 vCPUs (Intel Xeon).", "Together these used 9.5 vCPU-minutes."]}}